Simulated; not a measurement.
{"formula": "BiB3O6", "space_group": "Pca2_1", "property": "point defect", "of": {"defect": "Sn on Bi's site"}, "method": {"name": "HSE06 supercell at one k-point, with the atoms held where r²SCAN left them after a search in PBEsol, and corrected for its size", "program": "VASP 6.6.1, with our DFT code for the band gap and the permittivities, and pydefect 0.10.1 for the correction"}, "notes": ["Charges from +1 to −1 were calculated, in a supercell of 160 atoms whose images lie 8.9 Å apart. There, at one mean-value k-point, away from Γ, VASP relaxed nine defect structures with PBEsol, and then, with r²SCAN, the best at each charge that the defect held. A relaxation stops, often at its first step in the second functional, once it is predicted to gain under 4 meV more in the first or 8 meV in the second, and that gain is counted. One that runs out of steps may have up to 50 meV left. The size correction (after Kumagai and Oba) uses a static permittivity of 16 to 27 by axis.", "Only the nearest neighbours are listed, so longer bonds may be left out.", "The remaining notes are on the crystal's structure and ground state.", "With spin–orbit coupling a gap in r²SCAN is usually too narrow, so it needn't be nearer the real one than the gap without."], "caution": "Some of these results are doubtful; see the notes after them.", "structure": {"cell": {"a": 18.464, "b": 4.461, "c": 4.288}, "sites": [["Bi", "4a", 0.1622, 0.1548, 0], ["B", "4a", 0.0016, 0.8245, 0.0808], ["B", "4a", 0.0723, 0.6717, 0.5529], ["B", "4a", 0.2128, 0.634, 0.5298], ["O", "4a", 0.0181, 0.8722, 0.7263], ["O", "4a", 0.0602, 0.3617, 0.628], ["O", "4a", 0.0679, 0.7365, 0.2231], ["O", "4a", 0.1458, 0.7572, 0.6621], ["O", "4a", 0.2116, 0.3093, 0.5374], ["O", "4a", 0.2244, 0.7466, 0.2114]], "relaxed_in": "r²SCAN", "starting_structure": "a calculated one from the Materials Project"}, "values": {"host_band_gap_eV": 5.37, "stable_charges": [1, 0, -1], "transition_levels": [{"charges": "+1/0", "above_valence_band_eV": 1.89, "below_conduction_band_eV": 3.48}, {"charges": "0/-1", "above_valence_band_eV": 2.12, "below_conduction_band_eV": 3.25}]}, "ground_state": {"method": "r²SCAN", "program": "our DFT code", "energy_above_hull_meV_per_atom": 0, "magnetic_order": "none"}, "notes_on_the_results": {"notes": ["VASP then ran HSE06 on three of the defect's structures and on the perfect cell, with the atoms held. Those are the states that were stable in r²SCAN or might become so, and the hybrid hasn't tested any other charge. The valence-band top is the perfect cell's highest level, moved by r²SCAN's step from its k-point to the true top, and the gap of 5.4 eV is HSE06's by our DFT code. These values leave out spin–orbit coupling, which narrows the ground state's gap by 1.05 eV.", "As the Fermi level rises through the gap, the defect's charge goes from +1 to 0, then −1. (+1/0) lies 1.89 eV above the valence-band top and 3.48 eV below the conduction-band bottom. (0/−1) lies 2.12 eV above the valence-band top and 3.25 eV below the conduction-band bottom.", "Counting from the valence-band top, the study from r²SCAN's energies, in the same gap, has (+1/0) at 1.93 eV; (0/−1) at 2.26 eV.", "At a charge of −1, it has 7 O at 2.32 to 2.74 Å, where Bi had 7 O at 2.29 to 2.73 Å. At a charge of 0, with one unpaired electron and 51% of the atoms' spin on one Sn, it has 7 O at 2.18 to 2.79 Å, where Bi had 7 O at 2.29 to 2.73 Å. At a charge of +1, it has 6 O at 2.07 to 2.66 Å, where Bi had 7 O at 2.29 to 2.73 Å (of which 1 O is now 2.97 Å away), and lies 0.4 Å off the site.", "The charge 0 is stable by only 0.12 eV, which is within this method's error, so it may not be stable at all. In such a compound of Bi, HSE06's gap may be too wide as well as too narrow, and the levels' depths err with it.", "The remaining notes are on the crystal's structure and ground state.", "Without spin–orbit coupling, a wide gap in r²SCAN of an oxide of Bi is typically within about 10% of the measured edge of absorption."], "on_the_method": {"known_error": "Twenty donors' levels were 0.13 eV from measured ones on average, but the eight deeper than 0.1 eV were 0.3 off and the worst 1.2."}}, "run_times": {"this_property": ["Our DFT code, r²SCAN single point (40 atoms, 30 k-points): 19 s on 4 vCPUs (AMD EPYC).", "Our DFT code, HSE06 single point with band energies (40 atoms, 18 k-points, bands at 5 k-points): 3.0 min on 16 vCPUs (AMD EPYC).", "Our DFT code, r²SCAN single point with band energies (40 atoms, 50 k-points, bands at 4 k-points): 15 s on 16 vCPUs (AMD EPYC).", "Our DFT code, r²SCAN DFPT Γ-point phonons, permittivity and Born charges with their ground state (40 atoms, 30 k-points, further k-points of its own for the field's response): 2.3 min on 16 vCPUs (AMD EPYC).", "pydefect, finite-size charge corrections, 10 runs: 2 to 4 s each on 4 vCPUs (AMD EPYC), summing to 30 s.", "Its runs, timed or not, include those on the perfect crystal, and the semilocal search for the defect's structures."]}}